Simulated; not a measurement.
{"formula": "NaLiPu2Br8", "space_group": "P2/m", "property": "relaxed structure and formation energy", "method": {"name": "r²SCAN+U (U = 1 eV on Pu)", "program": "dft", "known_error": "On 18 oxides and halides of Np and Pu in our tests, each left out of the fit of its elements' energies, it missed measured formation enthalpies by 0.04 eV per atom on average, but, partly against estimated enthalpies, it put some halides 0.05 to 0.27 too low."}, "notes": ["A learned potential took the relaxation's first steps, and DFT finished it. No distortion of lower symmetry was looked for, except any that an order of spins or orbitals brings, so the crystal may be unstable against one.", "The values with spin–orbit coupling rest on a further run, with no atom moved and the spins started along c. All the others leave it out.", "The hull is built from a list of measured and predicted phases of these elements, in the same method. Most of those were relaxed by a learned potential and then loosely by DFT, which in a few left the potential's cell as it was.", "The energies of the metals with a U, and of O₂, F₂ and Cl₂, each have a shift that is fitted to measured formation enthalpies.", "The density takes Pu's mass number as 244.", "A label such as Br1 counts that element's sites, in the structure's order.", "The formation energy is relative to bcc Na, bcc Li, Pu's fitted energy and solid Br₂.", "Our list of phases has no other structure of this formula, so none was compared.", "The moments on plutonium are the spins alone, without the orbital moment, which opposes the spin and is usually as large or larger. The real moments on plutonium, and their order, may be quite different, or they may vanish. With five 5f electrons plutonium's real moment is about 1 μB at most, and with six it is zero, so a larger spin here doesn't mean a larger real moment.", "Plutonium has no stable isotope, so this crystal is radioactive.", "Its gap is called direct or indirect in the zone of the magnetic cell, which is twice as large as the crystal's primitive cell and folds its bands.", "The formation energy isn't corrected for spin–orbit coupling.", "In our tests on NpO₂ and PuO₂, the gap in r²SCAN+U was 0.9 to 1.4 eV too narrow (against the measured gaps in McCleskey et al., J. Appl. Phys. 113, 013515, 2013).", "With spin–orbit coupling a gap in r²SCAN+U is usually too narrow, so it needn't be nearer the real one than the gap without.", "r²SCAN+U can choose the wrong magnetic order, or give one to a crystal that really has none."], "caution": "Some of these results are doubtful; see the notes after them.", "structure": {"cell": {"a": 6.595, "b": 8.74, "c": 6.886, "beta": 93.39}, "sites": [["Na", "1a", 0, 0, 0], ["Li", "1b", 0, 0.5, 0], ["Pu", "2l", 0.5, 0.2538, 0.5], ["Br", "2m", 0.2735, 0, 0.6596], ["Br", "2n", 0.2679, 0.5, 0.6658], ["Br", "4o", 0.2258, 0.2641, 0.1668]], "relaxed_in": "r²SCAN+U (U = 1 eV on Pu)", "before_relaxation": {"source": "a calculated one from the Alexandria database", "space_group": "P2/m", "cell": {"a": 6.798, "b": 8.637, "c": 7.018, "beta": 95.49}, "sites": [["Na", "1a", 0, 0, 0], ["Li", "1b", 0, 0.5, 0], ["Pu", "2l", 0.5, 0.2535, 0.5], ["Br", "2m", 0.2864, 0, 0.6596], ["Br", "2n", 0.2824, 0.5, 0.6635], ["Br", "4o", 0.2194, 0.2658, 0.1727]]}}, "values": {"formation_energy_eV_per_atom": -1.884, "energy_above_hull_meV_per_atom": 29, "band_gap_eV": 1.82, "gap_is_direct": true, "least_direct_gap_eV": 1.82, "density_g_per_cm3": 4.85, "volume_Å3_per_atom": 33.02, "magnetic_order": "antiferromagnetic", "kind_of_order_is_decided_in_this_method": false, "net_moment_μB_per_formula_unit": 0.0, "band_gap_with_spin_orbit_eV": 1.64, "dimensions_of_bonding": 3, "is_polar": false, "nearest_neighbours_Å": {"Li–Br": 2.75, "Pu–Br": 2.84, "Na–Br": 2.94}, "neighbours": {"Na": "6 Br (4 at 2.94 and 2 at 3.04 Å) [NaBr₆ octahedron, angles 77 to 103°]", "Li": "6 Br (4 at 2.75 and 2 at 2.98 Å) [LiBr₆ octahedron, angles 83 to 97°]", "Pu": "6 Br (2 at 2.84, 2 at 2.91 and 2 at 2.92 Å) [PuBr₆ octahedron, angles 81 to 97°]", "Br1": "2 Pu at 2.92 Å and 1 Na at 3.04 Å", "Br2": "2 Pu at 2.91 Å and 1 Li at 2.98 Å", "Br3": "1 Li at 2.75 Å, 1 Pu at 2.84 Å and 1 Na at 2.94 Å"}, "lowest_mixture_of_other_formulas": [{"formula": "PuBr3", "space_group": "C2/m", "share_of_atoms": 0.667, "formation_energy_eV_per_atom": -1.983, "structure_is_from": "the Materials Project"}, {"formula": "LiBr", "space_group": "P6_3mc", "share_of_atoms": 0.167, "formation_energy_eV_per_atom": -1.743, "structure_is_from": "the Materials Project"}, {"formula": "NaBr", "space_group": "Fm-3m", "share_of_atoms": 0.167, "formation_energy_eV_per_atom": -1.807, "structure_is_from": "the Materials Project"}], "energy_above_that_mixture_meV_per_atom": 29}, "notes_on_the_results": {"notes": ["The lowest orders that were compared lie within 1 meV per magnetic atom of each other, so in this method the crystal would order only below about 10 K, if at all, unless other pairs of spins couple more strongly.", "Through its 6 Br, Na shares edges with 2 Li, and corners with 8 Pu. Through its 6 Br, Li shares edges with 2 Na, and corners with 8 Pu. Through its 6 Br, Pu shares edges with 2 Pu, and corners with 4 Na and 4 Li.", "The LiBr in the mixture lies 7 meV per atom below its usual form, which is in space group Fm-3m (COD 9008664).", "The magnetic order is undecided, since the lowest states are too close to rank with confidence.", "An order of the f orbitals shifts atoms by up to 0.02 Å, which is averaged out in the structure that is given.", "Occupations of the f shells' natural orbitals, out of 1 for each spin, with U = 1 eV on Pu: Pu, majority 1.00 × 3, 0.99 × 2, 0.09, 0.06 and minority 0.04 × 2, 0.03, 0.01 × 3, 0.00. These 5f orbitals are found without spin–orbit coupling, which would mix them, so the real states are combinations of them.", "The electrons with a U may settle in several states, and this is the lowest that a search found in this cell. The orbitals with a U have less symmetry than the starting structure, and the atoms were free to follow."]}, "run_times": {"relaxation_and_ground_state": ["The learned potential PET-OMat, first guess at the structure, which DFT may not use (12 atoms): 7 s on 4 vCPUs (Intel Xeon).", "r²SCAN+U single point, 25 runs (spin-polarised): from 30 s (12 atoms, 16 k-points, light settings) to 7.0 min (12 atoms, 24 k-points) on 4 vCPUs (Intel Xeon), summing to 39 min.", "r²SCAN+U search for the lowest filling of the orbitals, 3 runs (spin-polarised, light settings): from 63 s (24 atoms, 4 k-points) to 3.9 min (12 atoms, 8 k-points) on 4 vCPUs (Intel Xeon), summing to 8.4 min.", "r²SCAN+U relaxation, 5 runs (spin-polarised): from 2.9 min (12 atoms, 96 k-points, 2 steps) to 6.5 min (24 atoms, 48 k-points, 2 steps) on 16 vCPUs (Intel Xeon), summing to 19 min.", "r²SCAN+U single point with band energies, 3 runs (24 atoms, spin-polarised): from 70 s (12 k-points, bands at 10 k-points) to 4.8 min (48 k-points, bands at 36 k-points) on 16 vCPUs (Intel Xeon), summing to 9.4 min.", "r²SCAN+U+SOC single point with band energies (24 atoms, 12 k-points, bands at 10 k-points): 15 min on 16 vCPUs (Intel Xeon).", "r²SCAN+U+SOC single point with band energies (24 atoms, 12 k-points, with a search for the band edges over many further k-points): 60 min on 32 vCPUs (Intel Xeon).", "Together these used 47 vCPU-hours."]}}